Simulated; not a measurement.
{"material": "amorphous SiO₂/largely crystalline HfO₂ with an oxide layer of 75% W and 25% Na", "family": "dipole layers between amorphous silica and largely crystalline hafnia", "design": {"dopant": "W", "codopant": "Na", "share": 25}, "added_cations_1e14_per_cm2": {"Na": 1.81, "W": 5.44}, "method": "Learned potentials made this structure. NEP89 quenched the two films, and PET-MAD relaxed them, and then, with every mass set to 25 u, melted the middle of the stack at 5000 K, held it at 3200 K for 4.5 ps, cooled it to 1400 K in 9 ps and then to 100 K, and relaxed it. r²SCAN at 500 eV (PAW, Γ point, dipole correction) then relaxed it for up to 12 steps, towards 0.12 eV/Å. Atoms tagged 0 stayed where the potentials put them, and those tagged 2 moved as one body. The undoped stacks' and crystalline oxides' values were calculated beforehand in the DFT code, with the same PAW files. A threshold shift is the vacuum step of a blank, which is the same stack with a layer of HfO₂, less this stack's.", "check_against_measurements": "This method missed its check: for six elements, differences between mean shifts were 0.32 V off, where 0.25 was allowed and predicting no change gives 0.44. That supports a large change's direction, and not its size. The other quantities are unchecked. No measured shift was compared for Na. No measured shift was compared for W.", "limits": "There is no silicon channel, gate metal or fixed charge, and the layer was put at the interface by hand. The potentials have no explicit long-range electrostatics. PET-MAD's energies favour large dipoles more than r²SCAN's do, so it probably exaggerates differences between layers. The slab's free faces can set its gap. The melt's height is fixed by an assumed volume for each oxide, which the added thickness mostly repeats.", "note": "This is one small glass. Its step scatters from glass to glass by 0.6 to 1.2 V, depending on the layer, so only the mean of many is a prediction. A state's shares are as the DFT code divides it among the atoms, and another division would give other shares.", "zero_of_the_shifts": "The blank only adds HfO₂ to HfO₂, which should shift nothing, yet its vacuum step lies 0.26 ± 0.05 V from that of the stack with no layer, for an unknown cause. So the zero of these shifts is unsure by about that much, and those from the blank were mostly more negative than the measured ones.", "threshold_shift_of_all_cells_V": {"mean": -0.614, "standard_error": 0.08, "cells": 126, "mean_from_the_stack_with_no_layer": -0.355}, "r2SCAN": {"vacuum_step_hafnia_less_silica_eV": -1.662, "slab_gap_eV": 1.408, "highest_filled_state_shares": {"O": 0.93, "Si": 0.06, "Hf": 0.0, "Na": 0.02, "W": 0.0}, "lowest_empty_state_shares": {"O": 0.35, "Si": 0.0, "Hf": 0.05, "Na": 0.0, "W": 0.6}, "threshold_shift_V": 0.07, "largest_force_left_eV_per_angstrom": 0.113, "dopants": {"Na": {"effective_coordination_number": 3.56, "oxygen_bond_angstrom": 2.376, "share_of_its_oxygens_on_Si": 0.25, "share_of_its_oxygens_on_Hf": 0.62}, "W": {"effective_coordination_number": 4.46, "oxygen_bond_angstrom": 1.823, "share_of_its_oxygens_on_Si": 0.23, "share_of_its_oxygens_on_Hf": 0.5}}, "Si_O_Si_bridges": 44, "oxygens_on_one_Si": 9, "O_O_bonds": 0}, "structure_from_the_learned_potentials": {"cell_angstrom": [10.5, 10.5, 30.0], "elements": "O O O Si O O Si O O Si Si Si O O Si Si O Si O Si O Si Si Si O O Si O Si O O O Si Si O O Si O O Si O O Si O O O O O O O O O O Si O Si Si O O Si O O O O O O O O Si O O O O O O O Hf Hf Hf Hf Hf Hf O Hf O Hf O O O O Hf O Hf O O O Hf O O Hf O O O O O O Hf Hf O O O O Hf Hf O O O O O O O O O O Hf O O O O O Hf Hf Hf Hf O Hf O Hf O O O O O Hf O O O O O Na O W O O W O O O O O Na W W O O O O O O W W", "tags": "100100001000001110111101111100100010100001000010111100110001100001110101211222212111111212221122221122111111212121212111212221212211222212121221111111111111111111111111111", "positions_angstrom": [[2.013, 0.349, 13.218], [1.394, 6.51, 7.519], [8.62, 4.161, 5.262], [0.61, 7.332, 11.2], [8.257, 10.079, 8.801], [5.277, 7.773, 5.734], [3.845, 8.242, 6.301], [9.301, 0.424, 6.7], [3.399, 8.822, 12.107], [4.896, 7.31, 9.012], [1.675, 0.043, 8.887], [8.517, 4.153, 8.39], [9.757, 8.275, 7.433], [2.667, 0.768, 7.85], [7.149, 9.437, 10.032], [5.831, 1.484, 11.376], [5.68, 8.627, 9.862], [6.628, 7.547, 6.587], [4.072, 6.27, 9.842], [2.131, 9.843, 11.919], [4.616, 1.755, 10.274], [7.043, 4.317, 14.882], [4.367, 3.67, 6.304], [4.036, 7.885, 13.287], [0.86, 8.874, 11.671], [6.795, 2.76, 11.8], [6.914, 3.966, 10.666], [9.915, 6.856, 12.15], [2.022, 5.938, 6.137], [6.277, 7.185, 8.154], [8.077, 8.501, 11.004], [3.202, 4.806, 6.17], [3.911, 0.792, 6.84], [8.727, 9.536, 7.351], [6.488, 3.0, 9.418], [3.847, 7.892, 7.905], [8.505, 7.627, 12.31], [3.892, 2.138, 5.882], [4.679, 3.568, 7.894], [0.535, 7.675, 8.24], [0.061, 2.708, 6.43], [5.065, 1.035, 12.744], [7.195, 4.681, 5.932], [7.486, 8.92, 6.52], [1.434, 8.998, 8.484], [0.747, 5.16, 5.42], [7.552, 6.414, 12.66], [3.81, 9.864, 6.059], [0.062, 7.182, 9.685], [6.772, 0.29, 10.835], [2.633, 6.784, 17.445], [0.212, 1.737, 16.204], [7.202, 4.192, 7.47], [10.064, 4.243, 6.081], [6.029, 5.178, 11.25], [5.94, 6.048, 12.71], [5.148, 2.332, 8.822], [7.341, 6.294, 5.871], [0.371, 0.977, 8.686], [3.289, 5.606, 11.141], [2.174, 0.176, 10.468], [2.702, 7.331, 5.547], [9.688, 4.899, 7.533], [8.979, 2.593, 8.506], [5.714, 4.137, 5.454], [1.902, 6.428, 11.362], [3.152, 4.077, 11.105], [8.24, 4.637, 9.93], [9.943, 1.676, 7.555], [5.625, 7.582, 13.469], [5.21, 1.019, 7.836], [2.845, 7.361, 14.401], [9.991, 0.809, 24.738], [10.076, 9.534, 15.957], [5.603, 0.19, 16.284], [1.241, 3.202, 22.722], [2.994, 4.62, 23.204], [1.241, 1.957, 24.31], [8.247, 7.202, 24.313], [1.076, 3.018, 20.57], [6.493, 4.621, 23.203], [6.584, 0.561, 18.002], [0.923, 2.831, 14.021], [5.125, 8.62, 20.553], [8.159, 0.64, 16.598], [4.425, 3.349, 16.895], [9.24, 7.003, 17.757], [8.253, 8.451, 22.731], [2.457, 0.316, 16.76], [1.243, 5.73, 22.923], [9.994, 9.866, 23.216], [1.245, 8.451, 22.73], [3.183, 0.389, 18.63], [4.346, 4.624, 18.469], [9.997, 8.498, 24.693], [2.993, 8.5, 24.686], [8.242, 1.955, 24.308], [2.991, 3.252, 24.678], [1.086, 5.217, 15.77], [8.274, 3.43, 20.557], [9.992, 3.251, 24.684], [4.742, 0.481, 22.919], [9.944, 9.562, 21.111], [1.271, 4.253, 18.702], [7.343, 1.811, 19.562], [3.864, 5.019, 15.672], [2.618, 5.723, 19.418], [2.033, 1.32, 15.078], [4.744, 5.734, 22.915], [4.147, 6.269, 12.44], [6.49, 3.251, 24.674], [2.557, 4.466, 20.964], [2.991, 9.868, 23.212], [10.064, 0.203, 17.568], [2.998, 6.057, 24.732], [6.574, 4.464, 21.067], [8.245, 0.478, 22.924], [9.966, 4.44, 21.004], [2.369, 1.706, 19.832], [1.084, 9.912, 18.803], [2.992, 0.811, 24.734], [4.194, 6.817, 20.011], [1.24, 0.479, 22.925], [4.74, 3.208, 22.72], [6.492, 9.869, 23.212], [3.121, 9.536, 20.784], [6.494, 6.058, 24.731], [9.668, 1.858, 20.927], [8.248, 3.202, 22.722], [8.245, 5.731, 22.92], [8.391, 0.306, 20.64], [5.896, 5.645, 19.561], [4.741, 1.957, 24.304], [4.746, 7.204, 24.31], [9.993, 6.056, 24.736], [9.994, 4.617, 23.208], [8.473, 10.083, 18.791], [1.244, 7.203, 24.314], [6.491, 6.395, 17.721], [6.495, 8.5, 24.684], [9.516, 4.235, 16.994], [4.744, 8.456, 22.728], [6.49, 0.811, 24.732], [1.239, 8.861, 20.511], [6.983, 0.183, 14.192], [7.475, 8.588, 15.992], [10.471, 2.176, 18.56], [6.624, 7.321, 20.316], [4.033, 1.844, 15.039], [1.909, 2.412, 11.368], [9.8, 2.632, 11.819], [9.711, 2.474, 13.521], [9.471, 0.778, 13.889], [4.236, 9.411, 14.36], [8.141, 5.761, 17.357], [7.877, 5.592, 15.534], [7.882, 4.708, 18.929], [8.697, 8.669, 13.582], [8.281, 3.427, 14.251], [6.278, 3.542, 16.106], [8.797, 7.117, 20.898], [0.536, 3.335, 17.237], [2.554, 6.173, 15.783], [5.066, 9.816, 18.874], [2.329, 3.018, 16.597], [6.585, 9.962, 21.127], [5.95, 4.848, 13.853], [4.741, 1.749, 18.075], [1.222, 7.027, 19.977], [8.41, 9.683, 15.09], [5.181, 0.383, 14.524]]}, "structure_after_r2SCAN": {"cell_angstrom": [10.5, 10.5, 30.0], "elements": "O O O Si O O Si O O Si Si Si O O Si Si O Si O Si O Si Si Si O O Si O Si O O O Si Si O O Si O O Si O O Si O O O O O O O O O O Si O Si Si O O Si O O O O O O O O Si O O O O O O O Hf Hf Hf Hf Hf Hf O Hf O Hf O O O O Hf O Hf O O O Hf O O Hf O O O O O O Hf Hf O O O O Hf Hf O O O O O O O O O O Hf O O O O O Hf Hf Hf Hf O Hf O Hf O O O O O Hf O O O O O Na O W O O W O O O O O Na W W O O O O O O W W", "tags": "100100001000001110111101111100100010100001000010111100110001100001110101211222212111111212221122221122111111212121212111212221212211222212121221111111111111111111111111111", "positions_angstrom": [[2.019, 0.203, 13.159], [1.394, 6.51, 7.519], [8.62, 4.161, 5.262], [0.576, 7.262, 11.162], [8.257, 10.079, 8.801], [5.277, 7.773, 5.734], [3.845, 8.242, 6.301], [9.301, 0.424, 6.7], [3.379, 8.701, 11.985], [4.896, 7.31, 9.012], [1.675, 0.043, 8.887], [8.517, 4.153, 8.39], [9.757, 8.275, 7.433], [2.667, 0.768, 7.85], [7.153, 9.412, 10.007], [5.826, 1.445, 11.322], [5.668, 8.612, 9.871], [6.628, 7.547, 6.587], [4.046, 6.262, 9.803], [2.125, 9.743, 11.843], [4.605, 1.756, 10.257], [7.052, 4.195, 14.716], [4.367, 3.67, 6.304], [3.996, 7.765, 13.175], [0.832, 8.806, 11.614], [6.785, 2.716, 11.773], [6.912, 3.906, 10.623], [9.888, 6.773, 12.111], [2.022, 5.938, 6.137], [6.277, 7.185, 8.154], [8.075, 8.448, 10.955], [3.202, 4.806, 6.17], [3.911, 0.792, 6.84], [8.727, 9.536, 7.351], [6.53, 2.923, 9.383], [3.847, 7.892, 7.905], [8.462, 7.521, 12.23], [3.892, 2.138, 5.882], [4.679, 3.568, 7.894], [0.535, 7.675, 8.24], [0.061, 2.708, 6.43], [5.03, 0.941, 12.65], [7.195, 4.681, 5.932], [7.486, 8.92, 6.52], [1.434, 8.998, 8.484], [0.747, 5.16, 5.42], [7.505, 6.294, 12.509], [3.81, 9.864, 6.059], [0.026, 7.138, 9.653], [6.783, 0.262, 10.811], [2.674, 6.659, 17.259], [0.174, 1.657, 16.001], [7.202, 4.192, 7.47], [10.064, 4.243, 6.081], [5.946, 5.082, 11.133], [5.888, 5.931, 12.597], [5.148, 2.332, 8.822], [7.341, 6.294, 5.871], [0.371, 0.977, 8.686], [3.236, 5.531, 11.04], [2.172, 0.151, 10.456], [2.702, 7.331, 5.547], [9.688, 4.899, 7.533], [8.979, 2.593, 8.506], [5.714, 4.137, 5.454], [1.863, 6.358, 11.32], [3.054, 4.01, 10.916], [8.237, 4.613, 9.937], [9.943, 1.676, 7.555], [5.587, 7.454, 13.354], [5.21, 1.019, 7.836], [2.786, 7.248, 14.273], [9.978, 0.587, 24.492], [10.072, 9.434, 15.821], [5.564, 0.042, 16.14], [1.229, 2.98, 22.476], [2.981, 4.397, 22.958], [1.229, 1.734, 24.064], [8.234, 6.979, 24.068], [1.037, 2.832, 20.319], [6.481, 4.398, 22.957], [6.578, 0.368, 17.831], [0.896, 2.698, 13.819], [5.113, 8.418, 20.316], [8.155, 0.565, 16.434], [4.432, 3.168, 16.694], [9.193, 6.835, 17.626], [8.24, 8.228, 22.485], [2.41, 0.196, 16.604], [1.23, 5.508, 22.677], [9.982, 9.643, 22.97], [1.232, 8.229, 22.484], [3.184, 0.216, 18.462], [4.3, 4.444, 18.268], [9.985, 8.275, 24.447], [2.98, 8.277, 24.44], [8.23, 1.732, 24.062], [2.978, 3.03, 24.433], [1.062, 5.026, 15.693], [8.248, 3.239, 20.315], [9.979, 3.028, 24.438], [4.729, 0.259, 22.674], [9.932, 9.354, 20.876], [1.234, 4.129, 18.474], [7.324, 1.616, 19.378], [3.848, 4.884, 15.499], [2.608, 5.535, 19.219], [2.027, 1.213, 14.936], [4.732, 5.512, 22.669], [4.093, 6.132, 12.369], [6.478, 3.028, 24.428], [2.542, 4.277, 20.742], [2.978, 9.645, 22.967], [10.089, 0.111, 17.419], [2.985, 5.834, 24.486], [6.557, 4.258, 20.837], [8.232, 0.255, 22.678], [9.942, 4.25, 20.763], [2.382, 1.552, 19.628], [1.076, 9.764, 18.615], [2.98, 0.589, 24.489], [4.174, 6.628, 19.813], [1.228, 0.257, 22.679], [4.727, 2.985, 22.474], [6.48, 9.646, 22.966], [3.107, 9.355, 20.545], [6.482, 5.835, 24.485], [9.675, 1.656, 20.689], [8.236, 2.98, 22.476], [8.233, 5.508, 22.674], [8.388, 0.108, 20.431], [5.868, 5.45, 19.338], [4.728, 1.735, 24.058], [4.733, 6.981, 24.064], [9.981, 5.833, 24.49], [9.982, 4.395, 22.962], [8.505, 9.915, 18.582], [1.232, 6.98, 24.069], [6.444, 6.192, 17.51], [6.483, 8.277, 24.438], [9.447, 4.083, 16.785], [4.731, 8.234, 22.482], [6.478, 0.588, 24.487], [1.225, 8.663, 20.284], [6.957, 0.042, 14.062], [7.447, 8.52, 15.967], [10.491, 2.078, 18.349], [6.609, 7.118, 20.092], [4.036, 1.726, 14.923], [1.653, 2.443, 11.104], [9.752, 2.466, 11.641], [9.683, 2.316, 13.346], [9.453, 0.622, 13.724], [4.217, 9.261, 14.238], [8.118, 5.593, 17.16], [7.868, 5.5, 15.327], [7.849, 4.514, 18.714], [8.633, 8.51, 13.537], [8.284, 3.3, 14.099], [6.301, 3.424, 15.953], [8.804, 6.893, 20.589], [0.531, 3.256, 16.975], [2.532, 6.021, 15.622], [5.05, 9.614, 18.652], [2.329, 2.892, 16.406], [6.573, 9.759, 20.887], [5.929, 4.717, 13.72], [4.749, 1.595, 17.906], [1.195, 6.844, 19.732], [8.384, 9.575, 15.01], [5.161, 0.241, 14.387]]}, "run_times": ["melt and quench of 2 cells with the learned potential PET-MAD, 64 runs (171 atoms): 2,325 to 6,696 s each on 4 vCPUs (AMD EPYC, Intel Xeon).", "r²SCAN relaxation, 127 runs (171 atoms): 141 to 1,203 s each on 16 vCPUs (AMD EPYC, Intel Xeon).", "HSE06 single point, 4 runs (171 atoms): 728 to 1,085 s each on 16 vCPUs (AMD EPYC, Intel Xeon)."]}